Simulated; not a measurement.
{"formula": "CuInSe2", "space_group": "I-42d", "property": "the electronic and static permittivities, Born charges and optical vibrations at Γ", "method": {"name": "the dielectric response, starting from the crystal as relaxed in HSE06+D3", "program": "our DFT code", "as_run": ["Our DFT code calculated the response to a field and the vibrations at Γ by perturbation theory in HSE06+D3, for the relaxed crystal. The force constants come from a coarser k-mesh than usual, and are corrected by the change that r²SCAN shows between the two."], "in_general": "Perturbation theory gives the electronic permittivity and, except in most magnets, the Born charges. Where it can't take the ground state's functional, another stands in. Harmonic vibrations give the ions' part. Against measurements, r²SCAN's electronic permittivity was typically 5% off (HSE06's 2%), at worst 31% high or 66% low, and the top frequency 3%. Across 120 crystals, r²SCAN's static permittivity was typically 4% off below 20, and 21% above. Our DFT code gives the electrons' response and force constants. A repeat uses VASP. Our own scripts take slopes where runs give only forces or Berry phases, impose symmetry and sum rules, find the modes, and apply Gonze and Lee's formulas."}, "notes": ["Our DFT code calculated the response to a field and the vibrations at Γ by perturbation theory in HSE06+D3, for the relaxed crystal. The force constants come from a coarser k-mesh than usual, and are corrected by the change that r²SCAN shows between the two."], "caution": "Some of these results are doubtful; see the notes after them.", "structure": {"cell": {"a": 5.735, "c": 11.556}, "sites": [["Cu", "4a", 0, 0, 0], ["In", "4b", 0, 0, 0.5], ["Se", "8d", 0.2243, 0.25, 0.125]], "relaxed_in": "HSE06+D3", "starting_structure": "a measured one from the Crystallography Open Database"}, "values": {"electronic_permittivity": null, "static_permittivity": null, "refractive_index": null, "birefringence": null, "lowest_optical_vibration_at_Γ_in_cm⁻¹": null, "highest_vibration_at_Γ_without_the_longitudinal_shift_in_cm⁻¹": null, "highest_vibration_at_Γ_with_the_longitudinal_shift_in_cm⁻¹": null}, "notes_on_the_results": {"notes": ["This tool's values are printed only as calculated, and are too unsure to count as results. The response to a field didn't converge with the k-points of our usual mesh, and no finer one was run.", "Electronic permittivity ε∞, with the ions held: 7.65 in the plane of a and b and 7.52 along c, with a mean of 7.61. Well below the gap and above the vibrations, the mean gives a refractive index of 2.758, and the birefringence is 0.023, with the lower index for a field along c.", "Born charges in e, as means over directions: Cu +0.98, In +2.81, Se −1.89 (principal values −2.55, −1.69 and −1.44).", "Static permittivity, with the ions free and the cell held: 9.78 in the plane of a and b and 10.5 along c, with a mean of 10.0. Of the 2.42 that the ions add to the mean, 0.68 comes from the vibration at 217 cm⁻¹ (kinetic energy 58% Se and 37% In), 0.64 from that at 193 cm⁻¹ (57% Se and 36% Cu) and 0.59 from that at 195 cm⁻¹ (50% Se, 40% Cu and 10% In). The lowest vibration that adds 0.1 or more is at 68 cm⁻¹ (36% Cu, 33% In and 31% Se), and adds 0.20. The polar vibrations' mean frequency, weighted by what each adds and taken over inverse squares, is 157 cm⁻¹.", "Optical vibrations at Γ, without the longitudinal shift, in cm⁻¹: 55* (×2), 68*, 75* (×2), 78, 146* (×2), 163, 179, 185, 193* (×2), 195*, 202, 217* (×2), 224* (×2), 225*, 229. Those marked * are infrared-active. The lowest one's kinetic energy is 41% Cu, 36% Se and 24% In, and the highest one's 67% Se and 28% In. With the field that a long polar wave brings, the highest frequency in any direction is 241 cm⁻¹, and that vibration's kinetic energy is 65% Se and 35% In."], "on_the_method": {"caveats": ["This tool's values are printed only as calculated, and are too unsure to count as results."]}}, "run_times": {"this_calculation": ["Our DFT code, HSE06+D3 DFPT Γ-point phonons with their ground state (8 atoms, 32 k-points): 6.7 min on 16 vCPUs (AMD EPYC).", "Our DFT code, r²SCAN DFPT Γ-point phonons with their ground state (8 atoms, 32 k-points): 3.0 min on 4 vCPUs (Intel Xeon).", "Our DFT code, r²SCAN DFPT Γ-point phonons with their ground state (8 atoms, 200 k-points): 3.5 min on 16 vCPUs (AMD EPYC).", "Our DFT code, HSE06 single point (8 atoms, 75 k-points): 90 s on 16 vCPUs (Intel Xeon).", "Our DFT code, HSE06 DFPT permittivity and Born charges with their ground state (8 atoms, 75 k-points): 14 min on 32 vCPUs (Intel Xeon).", "Together these used 11 vCPU-hours."]}}